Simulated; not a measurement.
{"formula": "MgHg3S4", "space_group": "P-43m", "property": "point defect", "of": {"defect": "Hg on Mg's site"}, "method": {"name": "DD-RSH-CAM supercell at one k-point, with the atoms held where r²SCAN+rVV10 left them after a search in PBEsol, and corrected for its size", "program": "VASP 6.6.1, with our DFT code for the band gap and the permittivities, and pydefect 0.10.1 for the correction"}, "notes": ["Charges from +4 to −2 were calculated, in a supercell of 48 atoms whose images lie 10.1 Å apart. There, at one mean-value k-point, away from Γ, VASP relaxed 23 defect structures with PBEsol, and then, with r²SCAN+rVV10, the best at each charge that the defect held. A relaxation stops, often at its first step in the second functional, once it is predicted to gain under 4 meV more in the first or 8 meV in the second, and that gain is counted. One that runs out of steps may have up to 50 meV left. The size correction (after Kumagai and Oba) uses a static permittivity of 16.6.", "An electron that might trap itself beside it wasn't sought. This Hg has no valence electron left to give once the defect's charge is 0, so at +2 the further holes are on the host's atoms. Only the nearest neighbours are listed, so longer bonds may be left out.", "The remaining notes are on the crystal's structure and ground state.", "Without spin–orbit coupling, a narrow gap in r²SCAN+rVV10 of a compound of Sb, Te, Hg or Tl can be too wide as well as too narrow."], "caution": "Some of these results are doubtful; see the notes after them.", "values": {"host_band_gap_eV": 1.71, "stable_charges": [3, 2, 0], "further_charges_may_be_stable": true, "transition_levels": [{"charges": "+3/+2", "above_valence_band_eV": 0.07, "below_conduction_band_eV": 1.64}, {"charges": "+2/0", "above_valence_band_eV": 0.37, "below_conduction_band_eV": 1.33}]}, "structure": {"cell": {"a": 5.83}, "sites": [["Mg", "1a", 0, 0, 0], ["Hg", "3c", 0, 0.5, 0.5], ["S", "4e", 0.2422, 0.2422, 0.2422]], "relaxed_in": "r²SCAN+rVV10", "starting_structure": "a calculated one from the Alexandria database"}, "ground_state": {"method": "r²SCAN+rVV10", "program": "our DFT code", "energy_above_hull_meV_per_atom": 54, "magnetic_order": "none"}, "notes_on_the_results": {"notes": ["VASP then ran DD-RSH-CAM on three of the defect's structures and on the perfect cell, with the atoms held. Those are the states that were stable in r²SCAN or might become so, and the hybrid hasn't tested any other charge. The valence-band top is the perfect cell's highest level, moved by r²SCAN's step from its k-point to the true top, and the gap of 1.7 eV is DD-RSH-CAM's by our DFT code. These values leave out spin–orbit coupling, which narrows the ground state's gap by 0.03 eV. DD-RSH-CAM's share of exact exchange falls from 100% at short range to 14% at long range, which is the inverse of the crystal's electronic permittivity, and is half way between at 0.4 Å.", "As the Fermi level rises through the gap, the defect's charge goes from +3 to +2, then 0. (+3/+2) lies 0.07 eV above the valence-band top and 1.64 eV below the conduction-band bottom. (+2/0) lies 0.37 eV above the valence-band top and 1.33 eV below the conduction-band bottom. It takes more than one electron at once, and there the charge +1 lies at most 0.37 eV higher (which is what a free hole adds to the charge of 0), so the size of any negative U isn't known. No negative state was found to be stable in the gap.", "Counting from the valence-band top, the study from r²SCAN+rVV10's energies, in HSE06's gap of 1.4 eV, has (+2/0) at 0.14 eV. That puts (+2/0) 1.23 eV below HSE06's conduction-band bottom.", "At a charge of 0, it has 4 S at 2.56 Å, where Mg had 4 S at 2.45 Å. At a charge of +2, it has 3 S at 2.39 to 2.91 Å, where Mg had 4 S at 2.45 Å (of which 1 S is now 2.96 Å away), and lies 1.1 Å off the site, and 2 S atoms have moved 0.9 to 1.0 Å off their sites, and two S have formed a bond of 2.09 Å. At a charge of +3, with one unpaired electron and 78% of the atoms' spin on two S, it has 2 S at 2.36 Å, where Mg had 4 S at 2.45 Å (of which 2 S are now 3.07 Å away), and lies 1.3 Å off the site, and 2 S atoms have moved 1.0 Å off their sites, and two S have formed a bond of 2.01 Å.", "At a charge of +3, DD-RSH-CAM leaves a force of 1.0 eV/Å, net of any in the perfect cell, on an atom, so that state might gain up to some tenths of an eV by relaxing.", "That near the valence-band top, and at so high a charge, (+3/+2) may not lie in the gap at all, given the error of the correction for the cell's size."], "on_the_method": {"known_error": "This sort of defect wasn't checked systematically, but donors' levels deeper than 0.1 eV were 0.4 eV from measured ones on average, and anion vacancies' 0.2 eV."}}, "run_times": {"this_property": ["Our DFT code, r²SCAN DFPT permittivity and Born charges with their ground state (8 atoms, 256 k-points, 9×9×9 k-mesh for the density and further k-points of its own for the field's response): 37 s on 16 vCPUs (AMD EPYC).", "Our DFT code, RPA@r²SCAN dielectric matrix at one q-point with its ground state (8 atoms, 4 k-points, 827 empty bands, 150 eV screening cutoff): 11 s on 16 vCPUs (AMD EPYC).", "Our DFT code, DD-RSH-CAM single point (8 atoms, 5×5×5 k-mesh): 36 s on 16 vCPUs (AMD EPYC).", "Our DFT code, r²SCAN single point, 2 runs (8 atoms): 7 s (54 k-points) and 13 s (256 k-points) on 4 vCPUs (Intel Xeon).", "Our DFT code, r²SCAN single point with band energies, 2 runs (8 atoms, 108 k-points): 5 s (bands at 3 k-points) and 9 s (bands at 51 k-points) on 4 vCPUs.", "Our DFT code, HSE06 single point (8 atoms, 5×5×5 k-mesh): 22 s on 16 vCPUs (AMD EPYC).", "Our DFT code, r²SCAN single point with band energies (8 atoms, 5×5×5 k-mesh, bands at 4 k-points): 6 s on 4 vCPUs (AMD EPYC).", "Our DFT code, r²SCAN DFPT Γ-point phonons, permittivity and Born charges with their ground state (8 atoms, 108 k-points, 9×9×9 k-mesh for the density and further k-points of its own for the field's response): 50 s on 16 vCPUs (AMD EPYC).", "pydefect, finite-size charge corrections, 26 runs: 1 to 3 s each on 4 vCPUs, summing to 64 s.", "Its runs, timed or not, include those on the perfect crystal, and the semilocal search for the defect's structures."]}}